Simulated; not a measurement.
{"formula": "Al2TeO6", "space_group": "Pnnm", "property": "Bader charges", "method": {"name": "r²SCAN, with Bader's analysis of the density", "program": "our DFT code", "known_error": "In our tests on over 100 crystals, our DFT code's and VASP's mean charges of an element differed by 0.01 e in the median, and by about 0.3 e at most, in perchlorates, where our DFT code's match a calculation with all the electrons."}, "notes": ["Sites are numbered by element in the order of the structure's list, and are given only where an element's atoms differ by 0.05 e or more.", "A Bader charge is not an oxidation state: in a salt it's usually smaller, and in an alloy it also counts how the atoms share the space.", "Our own script averages the atoms' charges, and gives any maximum of the density on a bond between two like atoms of a non-metal or metalloid to those atoms.", "The values leave out spin–orbit coupling.", "The remaining notes are on the crystal's structure and ground state.", "The gap in r²SCAN is typically 20 to 30% too narrow, by our tests."], "structure": {"cell": {"a": 4.475, "b": 4.982, "c": 8.182}, "sites": [["Al", "4e", 0, 0, 0.1874], ["Te", "2c", 0, 0.5, 0], ["O", "4g", 0.2008, 0.1674, 0], ["O", "8h", 0.2364, 0.6683, 0.1693]], "relaxed_in": "r²SCAN", "starting_structure": "a calculated one from the Alexandria database"}, "values": {"mean_charges_e": {"Al": 2.6, "Te": 3.47, "O": -1.44}, "charges_of_unlike_sites_e": {"O1": -1.41, "O2": -1.46}, "mean_basin_volumes_Å3": {"Al": 3.3, "Te": 8.2, "O": 12.7}}, "ground_state": {"method": "r²SCAN", "program": "our DFT code", "energy_above_hull_meV_per_atom": 88, "magnetic_order": "none"}, "notes_on_the_results": {"notes": ["The remaining notes are on the crystal's structure and ground state.", "The crystal lies 88 meV per atom above another structure of this formula, one built by analogy with a form of Ga₂TeO₆, in space group P4_2/mnm."]}, "run_times": {"this_property": ["Our DFT code, r²SCAN single point with Bader charges (18 atoms, 216 k-points): 29 s on 4 vCPUs (Intel Xeon)."]}}